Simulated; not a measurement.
{"formula": "C14H13NO", "space_group": "Pc", "property": "spin–orbit splittings at the band edges", "method": {"name": "r²SCAN with spin–orbit coupling", "program": "dft", "known_error": "In our tests on 11 semiconductors with no atom heavier than tellurium, r²SCAN's split-off energies were typically 5% under the measured ones (in Carrier and Wei, arXiv:cond-mat/0403409), while its gaps are usually too narrow, and its spin splittings have had only one test against measurement (Sakano et al., arXiv:1205.3005)."}, "notes": ["The bands, and so the gap, were made self-consistent with spin–orbit coupling, with no atom moved.", "Coordinates of k are in the reciprocal axes of the conventional cell.", "The remaining notes are on the crystal's structure and ground state.", "In a crystal of molecules, the gap in r²SCAN+rVV10 was typically 35 to 45% narrower than by G₀W₀ in our tests."], "values": {"r²SCAN_gap_without_the_coupling_eV": 2.45, "r²SCAN_gap_with_the_coupling_eV": 2.45, "valence_top_at": "zone-boundary point k = (0.5, 0, 0)", "conduction_bottom_at": "zone-boundary point k = (0.5, 0, 0)", "valence_spin_splitting_meV": 0, "valence_spin_splitting_coefficient_α_eV_Å": "under 0.05", "conduction_spin_splitting_meV": 0, "conduction_spin_splitting_coefficient_α_eV_Å": "under 0.05"}, "structure": {"cell": {"a": 12.809, "b": 5.155, "c": 7.888, "beta": 97.27}, "sites": [["C", "2a", 0, 0.029, 0], ["C", "2a", 0.0024, 0.4175, 0.8308], ["C", "2a", 0.1043, 0.0669, 0.0637], ["C", "2a", 0.1073, 0.4533, 0.8956], ["C", "2a", 0.1611, 0.2802, 0.013], ["C", "2a", 0.2709, 0.3279, 0.0767], ["C", "2a", 0.3297, 0.1881, 0.1981], ["C", "2a", 0.4402, 0.2261, 0.2611], ["C", "2a", 0.4901, 0.046, 0.3778], ["C", "2a", 0.5015, 0.4302, 0.2094], ["C", "2a", 0.596, 0.0648, 0.4392], ["C", "2a", 0.6072, 0.4502, 0.2704], ["C", "2a", 0.6559, 0.2674, 0.3852], ["C", "2a", 0.9482, 0.2032, 0.8825], ["H", "2a", 0.1416, 0.0747, 0.6535], ["H", "2a", 0.1489, 0.3798, 0.3543], ["H", "2a", 0.3062, 0.4921, 0.0181], ["H", "2a", 0.2937, 0.0246, 0.256], ["H", "2a", 0.4446, 0.1135, 0.9196], ["H", "2a", 0.4669, 0.4231, 0.621], ["H", "2a", 0.6322, 0.0793, 0.0285], ["H", "2a", 0.6527, 0.3881, 0.7313], ["H", "2a", 0.7847, 0.2421, 0.5664], ["H", "2a", 0.7961, 0.4538, 0.4104], ["H", "2a", 0.8195, -0.0022, 0.8582], ["H", "2a", 0.9591, 0.1397, 0.5394], ["H", "2a", 0.9633, 0.4457, 0.239], ["O", "2a", 0.8454, 0.1677, 0.8165], ["N", "2a", 0.7652, 0.2802, 0.4395]], "relaxed_in": "r²SCAN+rVV10", "starting_structure": "a measured one from the Crystallography Open Database"}, "ground_state": {"method": "r²SCAN+rVV10", "program": "dft", "energy_above_hull_meV_per_atom": 157, "magnetic_order": "none"}, "notes_on_the_results": {"notes": ["Without the coupling, neither edge is a threefold level that lies clear of the other bands, so no split-off energy is given.", "Spins at the valence edge: the band's two branches lie within 1 meV of each other. Near the zone-boundary point k = (0.5, 0, 0) they have no splitting that is linear in k, or one with a coefficient under 0.05 eV Å.", "Spins at the conduction edge: the band's two branches lie within 1 meV of each other. Near the zone-boundary point k = (0.5, 0, 0) they have no splitting that is linear in k, or one with a coefficient under 0.05 eV Å."]}, "run_times": {"this_property": ["r²SCAN single point, 2 runs (58 atoms): 9 s (18 k-points) and 18 s (80 k-points) on 16 vCPUs (AMD EPYC).", "r²SCAN single point with band energies, 2 runs (58 atoms, 18 k-points): 19 s (bands at 28 k-points) and 26 s (bands at 72 k-points) on 16 vCPUs (AMD EPYC).", "r²SCAN+SOC single point with band energies (58 atoms, 18 k-points, with a search for the band edges over many further k-points): 1.8 min on 16 vCPUs (AMD EPYC).", "Together these used 48 vCPU-minutes."]}}